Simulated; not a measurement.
{"formula": "LaCr2Al20", "space_group": "Fd-3m", "property": "shifts of the vibrations at Γ with pressure", "method": {"name": "harmonic modes at Γ, from force constants by displacements in r²SCAN, in cells with 2% less and more volume, with the shape and atoms relaxed, in the same magnetic order", "program": "The DFT code, with our own scripts for the modes and their slopes", "known_error": "In our only test on a metal, Sb, the slope was nearly twice the measured one, while in 14 insulators without moments, half of 62 measured slopes, all under 10 cm⁻¹ per GPa, were met within 0.4."}, "notes": ["A Grüneisen parameter is −d ln ν/d ln V, and a slope is that times the frequency over the bulk modulus, both at zero pressure and 0 K.", "In our tests, two codes' Grüneisen parameters differed by up to 0.15 for lines above 170 cm⁻¹, and mostly by up to 0.4 for those from 90 to 150, and none under 90 was compared. For a line near 90 cm⁻¹ that pressure softens fast, they were −5.9 and −4.4.", "In our tests on 20 non-magnetic metals in r²SCAN, 1.5 times the k-points along each axis changed the highest line's Grüneisen parameter by 3% or less in 18, and by 10 and 14% in the other two.", "The k-points can move a metal's low modes far: in our tests a denser mesh raised one by half in one metal, and made a large imaginary one real in another.", "The remaining notes are on the crystal's structure and ground state.", "r²SCAN puts the magnetic metals Cr, Fe and Co too low in energy beside many of their compounds, so one that has been made can seem unstable, most of all where that element is among its competing phases.", "r²SCAN can give a metal moments that are too large, or that the real one lacks, and can choose the wrong order."], "caution": "Some of these results are doubtful; see the notes after them.", "values": {"highest_mode_slope_cm-1_per_GPa": 7.2, "highest_mode_gruneisen_parameter": 1.57, "least_gruneisen_parameter_of_modes_from_50_cm-1": 0.6, "modes": [{"frequency_cm-1": 86, "symmetry": "Eu", "allowed_in": "neither Raman nor infrared", "gruneisen_parameter": 6.3, "slope_cm-1_per_GPa": 6.0, "kinetic_energy_and_motion": "Al 100%"}, {"frequency_cm-1": 88, "symmetry": "T2u", "allowed_in": "neither Raman nor infrared", "gruneisen_parameter": 4.5, "slope_cm-1_per_GPa": 4.5, "kinetic_energy_and_motion": "Al 98%"}, {"frequency_cm-1": 93, "symmetry": "A2g", "allowed_in": "neither Raman nor infrared", "gruneisen_parameter": 0.6, "slope_cm-1_per_GPa": 0.7, "kinetic_energy_and_motion": "Al 100%"}, {"frequency_cm-1": 98, "symmetry": "T1u", "allowed_in": "infrared", "gruneisen_parameter": 5.3, "slope_cm-1_per_GPa": 5.8, "kinetic_energy_and_motion": "Al 93%"}, {"frequency_cm-1": 105, "symmetry": "T2u", "allowed_in": "neither Raman nor infrared", "gruneisen_parameter": 2.5, "slope_cm-1_per_GPa": 2.9, "kinetic_energy_and_motion": "Al 91%"}, {"frequency_cm-1": 115, "symmetry": "T1u", "allowed_in": "infrared", "gruneisen_parameter": 2.1, "slope_cm-1_per_GPa": 2.7, "kinetic_energy_and_motion": "La 65%, Al 23%"}, {"frequency_cm-1": 117, "symmetry": "T2g", "allowed_in": "Raman", "gruneisen_parameter": 1.9, "slope_cm-1_per_GPa": 2.4, "kinetic_energy_and_motion": "La 90%"}, {"frequency_cm-1": 121, "symmetry": "T1g", "allowed_in": "neither Raman nor infrared", "gruneisen_parameter": 1.5, "slope_cm-1_per_GPa": 2.1, "kinetic_energy_and_motion": "Al 100%"}, {"frequency_cm-1": 159, "symmetry": "Eg", "allowed_in": "Raman", "gruneisen_parameter": 1.7, "slope_cm-1_per_GPa": 3.0, "kinetic_energy_and_motion": "Al 100%"}, {"frequency_cm-1": 163, "symmetry": "T2u", "allowed_in": "neither Raman nor infrared", "gruneisen_parameter": 1.6, "slope_cm-1_per_GPa": 3.0, "kinetic_energy_and_motion": "Al 79%, Cr 21%"}, {"frequency_cm-1": 164, "symmetry": "Eu", "allowed_in": "neither Raman nor infrared", "gruneisen_parameter": 1.5, "slope_cm-1_per_GPa": 2.7, "kinetic_energy_and_motion": "Al 88%"}, {"frequency_cm-1": 171, "symmetry": "T2g", "allowed_in": "Raman", "gruneisen_parameter": 1.54, "slope_cm-1_per_GPa": 2.9, "kinetic_energy_and_motion": "Al 97%"}, {"frequency_cm-1": 176, "symmetry": "T1g", "allowed_in": "neither Raman nor infrared", "gruneisen_parameter": 1.38, "slope_cm-1_per_GPa": 2.7, "kinetic_energy_and_motion": "Al 100%"}, {"frequency_cm-1": 178, "symmetry": "T1u", "allowed_in": "infrared", "gruneisen_parameter": 1.94, "slope_cm-1_per_GPa": 3.9, "kinetic_energy_and_motion": "Al 93%"}, {"frequency_cm-1": 181, "symmetry": "T1g", "allowed_in": "neither Raman nor infrared", "gruneisen_parameter": 1.77, "slope_cm-1_per_GPa": 3.6, "kinetic_energy_and_motion": "Al 100%"}, {"frequency_cm-1": 190, "symmetry": "Eu", "allowed_in": "neither Raman nor infrared", "gruneisen_parameter": 1.76, "slope_cm-1_per_GPa": 3.8, "kinetic_energy_and_motion": "Al 67%, Cr 33%"}, {"frequency_cm-1": 198, "symmetry": "A1u", "allowed_in": "neither Raman nor infrared", "gruneisen_parameter": 1.91, "slope_cm-1_per_GPa": 4.2, "kinetic_energy_and_motion": "Al 100%"}, {"frequency_cm-1": 200, "symmetry": "T2u", "allowed_in": "neither Raman nor infrared", "gruneisen_parameter": 1.69, "slope_cm-1_per_GPa": 3.8, "kinetic_energy_and_motion": "Al 71%, Cr 29%"}, {"frequency_cm-1": 201, "symmetry": "T2g", "allowed_in": "Raman", "gruneisen_parameter": 1.65, "slope_cm-1_per_GPa": 3.7, "kinetic_energy_and_motion": "Al 98%"}, {"frequency_cm-1": 206, "symmetry": "T2u", "allowed_in": "neither Raman nor infrared", "gruneisen_parameter": 1.86, "slope_cm-1_per_GPa": 4.3, "kinetic_energy_and_motion": "Al 74%, Cr 26%"}, {"frequency_cm-1": 211, "symmetry": "Eg", "allowed_in": "Raman", "gruneisen_parameter": 1.76, "slope_cm-1_per_GPa": 4.1, "kinetic_energy_and_motion": "Al 100%"}, {"frequency_cm-1": 213, "symmetry": "T1u", "allowed_in": "infrared", "gruneisen_parameter": 1.83, "slope_cm-1_per_GPa": 4.3, "kinetic_energy_and_motion": "Al 85%, Cr 15%"}, {"frequency_cm-1": 220, "symmetry": "Eu", "allowed_in": "neither Raman nor infrared", "gruneisen_parameter": 1.76, "slope_cm-1_per_GPa": 4.3, "kinetic_energy_and_motion": "Al 52%, Cr 48%"}, {"frequency_cm-1": 222, "symmetry": "T1u", "allowed_in": "infrared", "gruneisen_parameter": 1.73, "slope_cm-1_per_GPa": 4.3, "kinetic_energy_and_motion": "Cr 70%, Al 30%"}, {"frequency_cm-1": 228, "symmetry": "T2g", "allowed_in": "Raman", "gruneisen_parameter": 1.98, "slope_cm-1_per_GPa": 5.0, "kinetic_energy_and_motion": "Al 98%"}, {"frequency_cm-1": 240, "symmetry": "T1u", "allowed_in": "infrared", "gruneisen_parameter": 1.51, "slope_cm-1_per_GPa": 4.0, "kinetic_energy_and_motion": "Al 86%"}, {"frequency_cm-1": 241, "symmetry": "T1g", "allowed_in": "neither Raman nor infrared", "gruneisen_parameter": 1.69, "slope_cm-1_per_GPa": 4.5, "kinetic_energy_and_motion": "Al 100%"}, {"frequency_cm-1": 247, "symmetry": "A2u", "allowed_in": "neither Raman nor infrared", "gruneisen_parameter": 1.43, "slope_cm-1_per_GPa": 3.9, "kinetic_energy_and_motion": "Al 100%"}, {"frequency_cm-1": 255, "symmetry": "T2u", "allowed_in": "neither Raman nor infrared", "gruneisen_parameter": 1.52, "slope_cm-1_per_GPa": 4.3, "kinetic_energy_and_motion": "Al 100%"}, {"frequency_cm-1": 256, "symmetry": "T1u", "allowed_in": "infrared", "gruneisen_parameter": 1.63, "slope_cm-1_per_GPa": 4.7, "kinetic_energy_and_motion": "Al 83%, Cr 16%"}, {"frequency_cm-1": 256, "symmetry": "T2g", "allowed_in": "Raman", "gruneisen_parameter": 1.67, "slope_cm-1_per_GPa": 4.8, "kinetic_energy_and_motion": "Al 99%"}, {"frequency_cm-1": 261, "symmetry": "T1u", "allowed_in": "infrared", "gruneisen_parameter": 1.52, "slope_cm-1_per_GPa": 4.4, "kinetic_energy_and_motion": "Al 78%, Cr 16%"}, {"frequency_cm-1": 264, "symmetry": "A2u", "allowed_in": "neither Raman nor infrared", "gruneisen_parameter": 1.76, "slope_cm-1_per_GPa": 5.2, "kinetic_energy_and_motion": "Al 62%, Cr 38%"}, {"frequency_cm-1": 264, "symmetry": "T1g", "allowed_in": "neither Raman nor infrared", "gruneisen_parameter": 1.52, "slope_cm-1_per_GPa": 4.5, "kinetic_energy_and_motion": "Al 100%"}, {"frequency_cm-1": 270, "symmetry": "A2u", "allowed_in": "neither Raman nor infrared", "gruneisen_parameter": 1.46, "slope_cm-1_per_GPa": 4.4, "kinetic_energy_and_motion": "Al 86%"}, {"frequency_cm-1": 272, "symmetry": "A1g", "allowed_in": "Raman", "gruneisen_parameter": 1.97, "slope_cm-1_per_GPa": 6.0, "kinetic_energy_and_motion": "Al 100%"}, {"frequency_cm-1": 281, "symmetry": "Eg", "allowed_in": "Raman", "gruneisen_parameter": 1.74, "slope_cm-1_per_GPa": 5.4, "kinetic_energy_and_motion": "Al 100%"}, {"frequency_cm-1": 284, "symmetry": "T2u", "allowed_in": "neither Raman nor infrared", "gruneisen_parameter": 1.86, "slope_cm-1_per_GPa": 5.9, "kinetic_energy_and_motion": "Al 100%"}, {"frequency_cm-1": 284, "symmetry": "T1u", "allowed_in": "infrared", "gruneisen_parameter": 1.69, "slope_cm-1_per_GPa": 5.3, "kinetic_energy_and_motion": "Al 99%"}, {"frequency_cm-1": 291, "symmetry": "A2u", "allowed_in": "neither Raman nor infrared", "gruneisen_parameter": 1.78, "slope_cm-1_per_GPa": 5.8, "kinetic_energy_and_motion": "Al 53%, Cr 47%"}, {"frequency_cm-1": 292, "symmetry": "Eu", "allowed_in": "neither Raman nor infrared", "gruneisen_parameter": 1.92, "slope_cm-1_per_GPa": 6.2, "kinetic_energy_and_motion": "Al 97%"}, {"frequency_cm-1": 303, "symmetry": "T2g", "allowed_in": "Raman", "gruneisen_parameter": 1.68, "slope_cm-1_per_GPa": 5.7, "kinetic_energy_and_motion": "Al 100%"}, {"frequency_cm-1": 304, "symmetry": "Eu", "allowed_in": "neither Raman nor infrared", "gruneisen_parameter": 1.71, "slope_cm-1_per_GPa": 5.8, "kinetic_energy_and_motion": "Al 97%"}, {"frequency_cm-1": 305, "symmetry": "A1g", "allowed_in": "Raman", "gruneisen_parameter": 1.96, "slope_cm-1_per_GPa": 6.7, "kinetic_energy_and_motion": "Al 100%"}, {"frequency_cm-1": 314, "symmetry": "T2g", "allowed_in": "Raman", "gruneisen_parameter": 1.82, "slope_cm-1_per_GPa": 6.4, "kinetic_energy_and_motion": "Al 100%"}, {"frequency_cm-1": 316, "symmetry": "T1u", "allowed_in": "infrared", "gruneisen_parameter": 1.71, "slope_cm-1_per_GPa": 6.0, "kinetic_energy_and_motion": "Al 84%, Cr 15%"}, {"frequency_cm-1": 325, "symmetry": "Eg", "allowed_in": "Raman", "gruneisen_parameter": 1.8, "slope_cm-1_per_GPa": 6.5, "kinetic_energy_and_motion": "Al 100%"}, {"frequency_cm-1": 327, "symmetry": "T2g", "allowed_in": "Raman", "gruneisen_parameter": 1.65, "slope_cm-1_per_GPa": 6.0, "kinetic_energy_and_motion": "Al 100%"}, {"frequency_cm-1": 350, "symmetry": "T1g", "allowed_in": "neither Raman nor infrared", "gruneisen_parameter": 1.39, "slope_cm-1_per_GPa": 5.4, "kinetic_energy_and_motion": "Al 100%"}, {"frequency_cm-1": 352, "symmetry": "T1u", "allowed_in": "infrared", "gruneisen_parameter": 1.79, "slope_cm-1_per_GPa": 7.0, "kinetic_energy_and_motion": "Al 99%"}, {"frequency_cm-1": 370, "symmetry": "T2u", "allowed_in": "neither Raman nor infrared", "gruneisen_parameter": 1.49, "slope_cm-1_per_GPa": 6.1, "kinetic_energy_and_motion": "Al 88%"}, {"frequency_cm-1": 376, "symmetry": "A2u", "allowed_in": "neither Raman nor infrared", "gruneisen_parameter": 1.74, "slope_cm-1_per_GPa": 7.3, "kinetic_energy_and_motion": "Al 100%"}, {"frequency_cm-1": 376, "symmetry": "A1g", "allowed_in": "Raman", "gruneisen_parameter": 1.66, "slope_cm-1_per_GPa": 6.9, "kinetic_energy_and_motion": "Al 100%"}, {"frequency_cm-1": 397, "symmetry": "T2g", "allowed_in": "Raman", "gruneisen_parameter": 1.52, "slope_cm-1_per_GPa": 6.7, "kinetic_energy_and_motion": "Al 100%"}, {"frequency_cm-1": 413, "symmetry": "T1u", "allowed_in": "infrared", "gruneisen_parameter": 1.57, "slope_cm-1_per_GPa": 7.2, "kinetic_energy_and_motion": "Al 79%, Cr 21%"}], "bulk_modulus_GPa": 90}, "structure": {"origin_choice": 2, "cell": {"a": 14.443}, "sites": [["La", "8a", 0.125, 0.125, 0.125], ["Cr", "16d", 0.5, 0.5, 0.5], ["Al", "16c", 0, 0, 0], ["Al", "48f", 0.4894, 0.125, 0.125], ["Al", "96g", 0.0579, 0.0579, 0.3277]], "relaxed_in": "r²SCAN", "starting_structure": "a measured one from the Crystallography Open Database"}, "ground_state": {"method": "r²SCAN", "program": "dft", "energy_above_hull_meV_per_atom": 4, "magnetic_order": "ferromagnetic"}, "notes_on_the_results": {"notes": ["If it's really a metal, free electrons largely hide the infrared lines.", "A separate calculation of its harmonic spectrum, by frozen waves, found no imaginary mode at its own wavevectors."]}, "run_times": {"this_property": ["r²SCAN relaxation in a fixed cell, 3 runs (46 atoms, 5×5×5 k-mesh, spin-polarised, 3 steps): 35 to 74 s each on 16 vCPUs, summing to 2.6 min.", "r²SCAN finite-difference Γ-point phonons with their ground state, 3 runs (46 atoms, 5×5×5 k-mesh, spin-polarised): 18 to 23 min each on 16 vCPUs (AMD EPYC), summing to 59 min.", "Together these used 16 vCPU-hours."]}}